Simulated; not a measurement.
{"formula": "CdC5ONH5Cl2", "space_group": "C2/c", "property": "infrared spectrum", "method": {"name": "r²SCAN+rVV10, from the harmonic vibrations at Γ and the Born charges, with the response to a field in r²SCAN", "program": "dft", "known_error": "In our tests of r²SCAN on 200 measured infrared and Raman lines of 41 crystals, half of the frequencies were within 1.6% and nine in ten within 7%, soft ones worst, but no intensity was compared with a measurement."}, "notes": ["By symmetry, the optical modes are 19Ag + 23Bg, seen in Raman spectra alone; and 21Au + 24Bu, seen in infrared spectra alone.", "Only a few kinds of bond are examined in naming a mode's motion, so it may also stretch others.", "The lines are at their harmonic, transverse frequencies. Stability away from Γ wasn't calculated. Intensities are areas, averaged over directions and for a mole of the formula as it's written. A relative one has the largest as 100, and is null where symmetry forbids the line. Brackets give the direction of the field that is absorbed. Only the main shares of the kinetic energy are given.", "Harmonic stretches of bonds to H lie several per cent above the real ones.", "The remaining notes are on the crystal's structure and ground state.", "The gap in r²SCAN+rVV10 is typically 20 to 30% too narrow, by our tests."], "structure": {"cell": {"a": 9.147, "b": 15.418, "c": 6.68, "beta": 127.26}, "sites": [["N", "4e", 0, 0.3679, 0.25], ["H", "4e", 0, 0.4339, 0.25], ["H", "8f", 0.0885, 0.2031, 0.6323], ["H", "8f", 0.0882, 0.3651, 0.6174], ["Cd", "4a", 0, 0, 0], ["C", "4e", 0, 0.1887, 0.25], ["C", "8f", 0.0478, 0.2367, 0.4633], ["C", "8f", 0.0486, 0.3252, 0.4585], ["O", "4e", 0, 0.105, 0.25], ["Cl", "8f", 0.2453, 0.0612, 0.9562]], "relaxed_in": "r²SCAN+rVV10", "starting_structure": "a measured one from the Crystallography Open Database"}, "values": {"infrared_active_lines": 45, "strongest_line_cm-1": 1534, "its_intensity_km_per_mol": 845, "total_intensity_km_per_mol": 4134, "highest_polar_longitudinal_frequency_cm-1": 3490, "lines": [{"frequency_cm-1": 30, "symmetry": "Bg", "relative_intensity": null, "raman_active": true, "kinetic_energy": "Cl 77%"}, {"frequency_cm-1": 54, "symmetry": "Bu (⊥ b)", "relative_intensity": 0, "raman_active": false, "kinetic_energy": "Cl 53%, C 23%"}, {"frequency_cm-1": 62, "symmetry": "Au (∥ b)", "relative_intensity": 0, "raman_active": false, "kinetic_energy": "Cd 86%"}, {"frequency_cm-1": 65, "symmetry": "Bu (⊥ b)", "relative_intensity": 0, "raman_active": false, "kinetic_energy": "Cd 89%"}, {"frequency_cm-1": 67, "symmetry": "Bg", "relative_intensity": null, "raman_active": true, "kinetic_energy": "C 52%, N 31%"}, {"frequency_cm-1": 77, "symmetry": "Bu (⊥ b)", "relative_intensity": 3, "raman_active": false, "kinetic_energy": "C 34%, Cl 26%, N 20%"}, {"frequency_cm-1": 94, "symmetry": "Bu (⊥ b)", "relative_intensity": 5, "raman_active": false, "kinetic_energy": "N 29%, C 26%, O 24%", "motion": "turns C₅H₅ON groups"}, {"frequency_cm-1": 95, "symmetry": "Bg", "relative_intensity": null, "raman_active": true, "kinetic_energy": "N 42%, C 40%"}, {"frequency_cm-1": 101, "symmetry": "Ag", "relative_intensity": null, "raman_active": true, "kinetic_energy": "Cl 77%, C 16%"}, {"frequency_cm-1": 110, "symmetry": "Bu (⊥ b)", "relative_intensity": 5, "raman_active": false, "kinetic_energy": "C 38%, Cd 32%"}, {"frequency_cm-1": 112, "symmetry": "Au (∥ b)", "relative_intensity": 7, "raman_active": false, "kinetic_energy": "Cl 64%, Cd 17%"}, {"frequency_cm-1": 118, "symmetry": "Ag", "relative_intensity": null, "raman_active": true, "kinetic_energy": "Cl 84%"}, {"frequency_cm-1": 122, "symmetry": "Au (∥ b)", "relative_intensity": 0, "raman_active": false, "kinetic_energy": "C 47%, Cd 25%, Cl 16%", "motion": "turns C₅H₅ON groups"}, {"frequency_cm-1": 126, "symmetry": "Ag", "relative_intensity": null, "raman_active": true, "kinetic_energy": "C 41%, Cl 36%", "motion": "shifts C₅H₅ON groups"}, {"frequency_cm-1": 128, "symmetry": "Bg", "relative_intensity": null, "raman_active": true, "kinetic_energy": "O 47%, Cl 26%, C 24%"}, {"frequency_cm-1": 142, "symmetry": "Ag", "relative_intensity": null, "raman_active": true, "kinetic_energy": "C 69%, H 16%", "motion": "turns C₅H₅ON groups"}, {"frequency_cm-1": 143, "symmetry": "Bg", "relative_intensity": null, "raman_active": true, "kinetic_energy": "C 41%, Cl 27%, O 25%"}, {"frequency_cm-1": 144, "symmetry": "Au (∥ b)", "relative_intensity": 0, "raman_active": false, "kinetic_energy": "Cd 42%, C 35%"}, {"frequency_cm-1": 166, "symmetry": "Au (∥ b)", "relative_intensity": 4, "raman_active": false, "kinetic_energy": "Cd 56%, C 19%"}, {"frequency_cm-1": 170, "symmetry": "Bu (⊥ b)", "relative_intensity": 6, "raman_active": false, "kinetic_energy": "Cl 52%, C 23%"}, {"frequency_cm-1": 178, "symmetry": "Bu (⊥ b)", "relative_intensity": 17, "raman_active": false, "kinetic_energy": "Cd 38%, C 25%, Cl 18%"}, {"frequency_cm-1": 188, "symmetry": "Bg", "relative_intensity": null, "raman_active": true, "kinetic_energy": "Cl 70%, C 25%"}, {"frequency_cm-1": 191, "symmetry": "Au (∥ b)", "relative_intensity": 0, "raman_active": false, "kinetic_energy": "Cl 85%"}, {"frequency_cm-1": 201, "symmetry": "Bg", "relative_intensity": null, "raman_active": true, "kinetic_energy": "Cl 78%"}, {"frequency_cm-1": 222, "symmetry": "Bu (⊥ b)", "relative_intensity": 11, "raman_active": false, "kinetic_energy": "Cl 66%, Cd 24%"}, {"frequency_cm-1": 229, "symmetry": "Bu (⊥ b)", "relative_intensity": 0, "raman_active": false, "kinetic_energy": "O 46%, C 20%", "motion": "bends C₅H₅ON groups"}, {"frequency_cm-1": 234, "symmetry": "Bg", "relative_intensity": null, "raman_active": true, "kinetic_energy": "C 38%, O 34%", "motion": "bends C₅H₅ON groups"}, {"frequency_cm-1": 243, "symmetry": "Ag", "relative_intensity": null, "raman_active": true, "kinetic_energy": "Cl 91%"}, {"frequency_cm-1": 255, "symmetry": "Au (∥ b)", "relative_intensity": 3, "raman_active": false, "kinetic_energy": "Cl 72%, Cd 23%"}, {"frequency_cm-1": 431, "symmetry": "Au (∥ b)", "relative_intensity": 0, "raman_active": false, "kinetic_energy": "C 74%, H 26%", "motion": "bends C₅H₅ON groups"}, {"frequency_cm-1": 434, "symmetry": "Ag", "relative_intensity": null, "raman_active": true, "kinetic_energy": "C 75%, H 25%", "motion": "bends C₅H₅ON groups"}, {"frequency_cm-1": 500, "symmetry": "Bg", "relative_intensity": null, "raman_active": true, "kinetic_energy": "C 39%, O 32%, H 19%", "motion": "bends C₅H₅ON groups"}, {"frequency_cm-1": 504, "symmetry": "Bu (⊥ b)", "relative_intensity": 5, "raman_active": false, "kinetic_energy": "O 38%, C 37%, H 17%", "motion": "bends C₅H₅ON groups"}, {"frequency_cm-1": 521, "symmetry": "Bg", "relative_intensity": null, "raman_active": true, "kinetic_energy": "C 37%, O 33%, H 19%", "motion": "bends C₅H₅ON groups"}, {"frequency_cm-1": 521, "symmetry": "Bu (⊥ b)", "relative_intensity": 4, "raman_active": false, "kinetic_energy": "C 39%, O 27%, H 23%", "motion": "bends C₅H₅ON groups"}, {"frequency_cm-1": 561, "symmetry": "Ag", "relative_intensity": null, "raman_active": true, "kinetic_energy": "C 42%, O 31%, N 22%", "motion": "bends C₅H₅ON groups"}, {"frequency_cm-1": 563, "symmetry": "Au (∥ b)", "relative_intensity": 11, "raman_active": false, "kinetic_energy": "C 42%, O 31%, N 22%", "motion": "bends C₅H₅ON groups"}, {"frequency_cm-1": 649, "symmetry": "Bu (⊥ b)", "relative_intensity": 0, "raman_active": false, "kinetic_energy": "C 84%", "motion": "bends C₅H₅ON groups"}, {"frequency_cm-1": 649, "symmetry": "Bg", "relative_intensity": null, "raman_active": true, "kinetic_energy": "C 85%", "motion": "bends C₅H₅ON groups"}, {"frequency_cm-1": 717, "symmetry": "Bg", "relative_intensity": null, "raman_active": true, "kinetic_energy": "H 83%", "motion": "bends C₅H₅ON groups"}, {"frequency_cm-1": 727, "symmetry": "Bu (⊥ b)", "relative_intensity": 44, "raman_active": false, "kinetic_energy": "H 84%", "motion": "bends C₅H₅ON groups"}, {"frequency_cm-1": 738, "symmetry": "Bu (⊥ b)", "relative_intensity": 0, "raman_active": false, "kinetic_energy": "C 57%, H 27%, N 15%", "motion": "bends C₅H₅ON groups"}, {"frequency_cm-1": 738, "symmetry": "Bg", "relative_intensity": null, "raman_active": true, "kinetic_energy": "C 56%, H 28%", "motion": "bends C₅H₅ON groups"}, {"frequency_cm-1": 849, "symmetry": "Ag", "relative_intensity": null, "raman_active": true, "kinetic_energy": "H 80%, C 20%", "motion": "bends C₅H₅ON groups"}, {"frequency_cm-1": 854, "symmetry": "Au (∥ b)", "relative_intensity": 0, "raman_active": false, "kinetic_energy": "H 81%, C 19%", "motion": "bends C₅H₅ON groups"}, {"frequency_cm-1": 868, "symmetry": "Bu (⊥ b)", "relative_intensity": 6, "raman_active": false, "kinetic_energy": "H 50%, C 46%", "motion": "bends C₅H₅ON groups"}, {"frequency_cm-1": 872, "symmetry": "Bg", "relative_intensity": null, "raman_active": true, "kinetic_energy": "H 50%, C 46%", "motion": "bends C₅H₅ON groups"}, {"frequency_cm-1": 872, "symmetry": "Au (∥ b)", "relative_intensity": 6, "raman_active": false, "kinetic_energy": "C 61%, O 24%", "motion": "stretches C–C symmetrically"}, {"frequency_cm-1": 872, "symmetry": "Ag", "relative_intensity": null, "raman_active": true, "kinetic_energy": "C 61%, O 24%", "motion": "stretches C–C symmetrically"}, {"frequency_cm-1": 993, "symmetry": "Bg", "relative_intensity": null, "raman_active": true, "kinetic_energy": "H 81%, C 18%", "motion": "bends C₅H₅ON groups"}, {"frequency_cm-1": 994, "symmetry": "Bu (⊥ b)", "relative_intensity": 0, "raman_active": false, "kinetic_energy": "H 81%, C 18%", "motion": "bends C₅H₅ON groups"}, {"frequency_cm-1": 995, "symmetry": "Au (∥ b)", "relative_intensity": 0, "raman_active": false, "kinetic_energy": "H 73%, C 27%", "motion": "bends C₅H₅ON groups"}, {"frequency_cm-1": 995, "symmetry": "Ag", "relative_intensity": null, "raman_active": true, "kinetic_energy": "H 72%, C 27%", "motion": "bends C₅H₅ON groups"}, {"frequency_cm-1": 1017, "symmetry": "Ag", "relative_intensity": null, "raman_active": true, "kinetic_energy": "C 51%, N 35%", "motion": "bends C₅H₅ON groups"}, {"frequency_cm-1": 1019, "symmetry": "Au (∥ b)", "relative_intensity": 11, "raman_active": false, "kinetic_energy": "C 51%, N 36%", "motion": "bends C₅H₅ON groups"}, {"frequency_cm-1": 1059, "symmetry": "Ag", "relative_intensity": null, "raman_active": true, "kinetic_energy": "C 49%, H 44%"}, {"frequency_cm-1": 1059, "symmetry": "Au (∥ b)", "relative_intensity": 0, "raman_active": false, "kinetic_energy": "C 49%, H 44%"}, {"frequency_cm-1": 1110, "symmetry": "Bu (⊥ b)", "relative_intensity": 0, "raman_active": false, "kinetic_energy": "H 62%, C 27%", "motion": "bends C₅H₅ON groups"}, {"frequency_cm-1": 1110, "symmetry": "Bg", "relative_intensity": null, "raman_active": true, "kinetic_energy": "H 62%, C 27%", "motion": "bends C₅H₅ON groups"}, {"frequency_cm-1": 1218, "symmetry": "Au (∥ b)", "relative_intensity": 7, "raman_active": false, "kinetic_energy": "H 80%, C 19%", "motion": "bends C₅H₅ON groups"}, {"frequency_cm-1": 1218, "symmetry": "Ag", "relative_intensity": null, "raman_active": true, "kinetic_energy": "H 80%, C 20%", "motion": "bends C₅H₅ON groups"}, {"frequency_cm-1": 1275, "symmetry": "Bu (⊥ b)", "relative_intensity": 0, "raman_active": false, "kinetic_energy": "H 72%, C 15%", "motion": "bends C₅H₅ON groups"}, {"frequency_cm-1": 1282, "symmetry": "Bg", "relative_intensity": null, "raman_active": true, "kinetic_energy": "H 67%, C 19%", "motion": "bends C₅H₅ON groups"}, {"frequency_cm-1": 1314, "symmetry": "Bu (⊥ b)", "relative_intensity": 0, "raman_active": false, "kinetic_energy": "H 59%, C 40%", "motion": "bends C₅H₅ON groups"}, {"frequency_cm-1": 1316, "symmetry": "Bg", "relative_intensity": null, "raman_active": true, "kinetic_energy": "H 63%, C 37%", "motion": "bends C₅H₅ON groups"}, {"frequency_cm-1": 1396, "symmetry": "Au (∥ b)", "relative_intensity": 50, "raman_active": false, "kinetic_energy": "C 52%, H 26%, O 22%"}, {"frequency_cm-1": 1399, "symmetry": "Ag", "relative_intensity": null, "raman_active": true, "kinetic_energy": "C 50%, H 29%, O 21%"}, {"frequency_cm-1": 1427, "symmetry": "Bu (⊥ b)", "relative_intensity": 0, "raman_active": false, "kinetic_energy": "C 55%, H 35%"}, {"frequency_cm-1": 1428, "symmetry": "Bg", "relative_intensity": null, "raman_active": true, "kinetic_energy": "C 55%, H 35%"}, {"frequency_cm-1": 1534, "symmetry": "Au (∥ b)", "relative_intensity": 100, "raman_active": false, "kinetic_energy": "C 61%, H 29%"}, {"frequency_cm-1": 1541, "symmetry": "Bu (⊥ b)", "relative_intensity": 0, "raman_active": false, "kinetic_energy": "C 78%, H 16%"}, {"frequency_cm-1": 1542, "symmetry": "Bg", "relative_intensity": null, "raman_active": true, "kinetic_energy": "C 78%, H 16%"}, {"frequency_cm-1": 1542, "symmetry": "Ag", "relative_intensity": null, "raman_active": true, "kinetic_energy": "C 63%, H 26%"}, {"frequency_cm-1": 1611, "symmetry": "Bu (⊥ b)", "relative_intensity": 19, "raman_active": false, "kinetic_energy": "H 38%, C 36%, N 26%"}, {"frequency_cm-1": 1613, "symmetry": "Bg", "relative_intensity": null, "raman_active": true, "kinetic_energy": "H 39%, C 36%, N 25%"}, {"frequency_cm-1": 1667, "symmetry": "Ag", "relative_intensity": null, "raman_active": true, "kinetic_energy": "C 81%", "motion": "stretches C–C"}, {"frequency_cm-1": 1671, "symmetry": "Au (∥ b)", "relative_intensity": 58, "raman_active": false, "kinetic_energy": "C 82%", "motion": "stretches C–C"}, {"frequency_cm-1": 3177, "symmetry": "Ag", "relative_intensity": null, "raman_active": true, "kinetic_energy": "H 92%", "motion": "stretches C–H"}, {"frequency_cm-1": 3177, "symmetry": "Au (∥ b)", "relative_intensity": 3, "raman_active": false, "kinetic_energy": "H 92%", "motion": "stretches C–H"}, {"frequency_cm-1": 3178, "symmetry": "Bg", "relative_intensity": null, "raman_active": true, "kinetic_energy": "H 92%", "motion": "stretches C–H"}, {"frequency_cm-1": 3178, "symmetry": "Bu (⊥ b)", "relative_intensity": 0, "raman_active": false, "kinetic_energy": "H 92%", "motion": "stretches C–H"}, {"frequency_cm-1": 3204, "symmetry": "Bu (⊥ b)", "relative_intensity": 19, "raman_active": false, "kinetic_energy": "H 91%", "motion": "stretches C–H"}, {"frequency_cm-1": 3204, "symmetry": "Bg", "relative_intensity": null, "raman_active": true, "kinetic_energy": "H 91%", "motion": "stretches C–H"}, {"frequency_cm-1": 3205, "symmetry": "Au (∥ b)", "relative_intensity": 5, "raman_active": false, "kinetic_energy": "H 91%", "motion": "stretches C–H"}, {"frequency_cm-1": 3205, "symmetry": "Ag", "relative_intensity": null, "raman_active": true, "kinetic_energy": "H 91%", "motion": "stretches C–H"}, {"frequency_cm-1": 3482, "symmetry": "Au (∥ b)", "relative_intensity": 76, "raman_active": false, "kinetic_energy": "H 93%", "motion": "stretches N–H"}, {"frequency_cm-1": 3483, "symmetry": "Ag", "relative_intensity": null, "raman_active": true, "kinetic_energy": "H 93%", "motion": "stretches N–H"}]}, "ground_state": {"method": "r²SCAN+rVV10", "program": "dft", "energy_above_hull_meV_per_atom": 171, "magnetic_order": "none"}, "notes_on_the_results": {"notes": ["The Born charges, as means over directions and each element's atoms, are −0.70 for N, 0.25 for H, 2.43 for Cd, 0.24 for C, −1.75 for O and −1.21 for Cl. A line's dipole needn't follow from the mean Born charges, since their principal values run from −1.26 to −0.29 for N, from 0.08 to 0.76 for H, from −1.19 to 3.11 for C and from −3.57 to −0.66 for O."]}, "run_times": {"this_property": ["r²SCAN+rVV10 finite-difference Γ-point phonons with their ground state (30 atoms, 36 k-points): 5.7 min on 16 vCPUs (AMD EPYC).", "r²SCAN DFPT permittivity and Born charges with their ground state (30 atoms, 36 k-points, further k-points of its own for the field's response): 17 s on 16 vCPUs (AMD EPYC).", "Together these used 95 vCPU-minutes."]}}